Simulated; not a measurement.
{"formula": "C8H10BLiO10", "space_group": "P-1", "property": "refractive index and optical absorption", "method": {"name": "r²SCAN+rVV10 by independent particles, moved to HSE06's gap, without excitons, local fields, phonons or spin–orbit coupling", "program": "dft", "known_error": "In our tests on 54 crystals with direct gaps over 1.2 eV, it missed the refractive index measured below the gap by 3% on average, while Abbe numbers were about a quarter too high, and absorption near the edge was often only half the measured."}, "notes": ["Local fields would lower the index and the absorption most for light polarised perpendicular to its chains.", "Coordinates of k are in the reciprocal axes of the conventional cell.", "The remaining notes are on the crystal's structure and ground state.", "The gap in r²SCAN+rVV10 is typically 20 to 30% too narrow, by our tests."], "values": {"refractive_index_at_long_wavelengths": 1.55, "electronic_permittivity": 2.39, "refractive_index_at_589_nm": 1.56, "refractive_index_at_589_nm_by_polarisation": {"at 26° from c": 1.49, "at 58° from b": 1.5, "at 35° from a": 1.68}, "birefringence_at_long_wavelengths": 0.185, "birefringence_at_589_nm": 0.196, "abbe_number": 56, "onset_of_direct_absorption_at_1_per_μm_eV": 4.73, "onset_above_band_gap_eV": 0.16, "onset_of_direct_absorption_at_10_per_μm_eV": 6.26, "direct_absorption_at_589_nm_per_μm": 0, "efficiency_of_an_ideal_solar_cell_0.5_μm_thick_by_direct_absorption_percent": 0.0}, "structure": {"cell": {"a": 8.617, "b": 8.596, "c": 9.04, "alpha": 112.15, "beta": 96.6, "gamma": 107.04}, "sites": [["Li", "2i", 0.0041, 0.0335, 0.3331], ["H", "2i", 0.069, 0.4019, 0.3297], ["H", "2i", 0.0846, 0.6426, 0.847], ["H", "2i", 0.1418, 0.6209, 0.6582], ["H", "2i", 0.1396, 0.3902, 0.9667], ["H", "2i", 0.1674, 0.3924, 0.7739], ["H", "2i", 0.22, 0.1765, 0.0373], ["H", "2i", 0.3198, 0.9247, 0.9579], ["H", "2i", 0.3447, 0.4688, 0.9409], ["H", "2i", 0.3435, 0.9361, 0.7681], ["H", "2i", 0.4198, 0.2428, 0.9948], ["B", "2i", 0.396, 0.7258, 0.3541], ["C", "2i", 0.0626, 0.6679, 0.7376], ["C", "2i", 0.1856, 0.8314, 0.4015], ["C", "2i", 0.2166, 0.3706, 0.8777], ["C", "2i", 0.2348, 0.8467, 0.2493], ["C", "2i", 0.2728, 0.9606, 0.8624], ["C", "2i", 0.2877, 0.1539, 0.9403], ["C", "2i", 0.3579, 0.2865, 0.5386], ["C", "2i", 0.4821, 0.4784, 0.6542], ["O", "2i", 0.0795, 0.8829, 0.4576], ["O", "2i", 0.0987, 0.8552, 0.7882], ["O", "2i", 0.1678, 0.9037, 0.1682], ["O", "2i", 0.2152, 0.192, 0.8134], ["O", "2i", 0.2188, 0.2493, 0.4607], ["O", "2i", 0.2744, 0.7554, 0.4556], ["O", "2i", 0.3581, 0.7856, 0.2256], ["O", "2i", 0.3797, 0.5365, 0.2817], ["O", "2i", 0.4315, 0.172, 0.5408], ["O", "2i", 0.4579, 0.6159, 0.6796]], "relaxed_in": "r²SCAN+rVV10", "starting_structure": "a measured one from the Crystallography Open Database"}, "ground_state": {"method": "r²SCAN+rVV10", "program": "dft", "energy_above_hull_meV_per_atom": 208, "magnetic_order": "none"}, "notes_on_the_results": {"notes": ["Every transition is moved up by 1.34 eV, which makes the least direct gap 4.59 eV, as in HSE06. The band gap in HSE06 is 4.57 eV, and without phonons nothing is absorbed between the two.", "The transition across r²SCAN+rVV10's least direct gap, at a point near k = (0.33, 0.5, −0.29), is forbidden or nearly so: its Kane energy 2|p|²/m is under 0.01 eV. The first transition at that point whose mean Kane energy is 1 eV or more lies 2.80 eV higher.", "Some polarisation reaches 1 per μm at 4.60 eV, and each has done so by 5.16 eV. But they don't all reach it at once until 5.36 eV.", "Up to 12 eV, the mean ε₂, smoothed, has peaks of 1.0 at 6.4 eV, 1.5 at 7.3 eV, 2.1 at 10.3 eV and 1.5 at 11.3 eV.", "The onsets share the error of HSE06's gap. In our tests on crystals other than halides to which it gave 4 to 6 eV, HSE06 missed 14 measured band gaps by 0.4 eV on average, nearly always too narrow, and 28 edges of absorption by as much, either way.", "The remaining notes are on the crystal's structure and ground state.", "Its volume ends 6% smaller than in the measured structure from which it began. The calculation leaves out thermal and zero-point expansion."]}, "run_times": {"this_property": ["HSE06 single point with band energies (60 atoms, 12 k-points, bands at 7 k-points): 49 s on 16 vCPUs (AMD EPYC).", "r²SCAN+rVV10 single point with independent-particle optics, 2 runs (60 atoms, 36 k-points): 44 s (1 k-point for the optics, 83 empty bands) and 8.6 min (142 empty bands) on 16 vCPUs (AMD EPYC).", "Together these used 2.7 vCPU-hours."]}}